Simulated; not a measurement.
{"formula": "YCuAgIn", "space_group": "F-43m", "property": "surface energy and work function", "of": {"face": "(1 0 0)", "termination": "half a plane of CuAg, with YIn at 1.70 Å beneath it as cut"}, "method": {"name": "r²SCAN on a slab", "program": "dft", "known_error": "In our r²SCAN tests, work functions were 0.2 eV too low on average and up to 0.7 (37 faces of 16 crystals), and five elements' mean surface energies within 21% of measurement; compounds' are untested."}, "notes": ["The surface stress is rough: in our test on one face of a metal, it went from 0.8 to 1.9 N/m with the mesh and the thickness.", "The cut leaves half of one plane on each side, and a face that ends in a whole plane can have very different values.", "The cut breaks 17.4 Cu–Ag (3.39 Å), 8.7 Ag–In (2.94 Å), 8.7 Cu–In (2.94 Å), 8.7 Y–Ag (2.94 Å), 8.7 Y–Cu (2.94 Å) and 8.7 Y–In (3.39 Å) bonds per nm², for the two new faces together.", "The slab is bare and stoichiometric. A learned potential (PET-OMat) chose its cut and starting positions, from which r²SCAN relaxed it. A reconstruction may have been missed, and no other thickness was tried."], "structure": {"cell": {"a": 6.789}, "sites": [["Y", "4a", 0, 0, 0], ["Cu", "4c", 0.25, 0.25, 0.25], ["Ag", "4d", 0.75, 0.75, 0.75], ["In", "4b", 0.5, 0.5, 0.5]], "relaxed_in": "r²SCAN", "starting_structure": "a calculated one from the Open Quantum Materials Database", "slab": {"atoms": 40, "thickness_A": 17.0, "surface_cell": {"a": 6.79, "b": 6.79, "gamma": 90.0}}}, "values": {"surface_energy_J_per_m2": 1.31, "work_function_eV": 3.93, "tensile_surface_stress_averaged_over_directions_N_per_m": 0.8, "outer_atoms_move_out_from_slab_middle_A": {"Ag": -0.13, "Cu": -0.46}}, "ground_state": {"method": "r²SCAN", "program": "dft", "energy_above_hull_meV_per_atom": 49, "magnetic_order": "none"}, "notes_on_the_results": {"notes": ["Another cut of this face gives 1.3 J/m², as the mean of its two sides.", "Another cut of this face gives 1.29 J/m², as the mean of its two sides."]}, "run_times": {"this_property": ["The learned potential PET-OMat, first guess at the structure, which DFT may not use (4 atoms): 11 s on 4 vCPUs (AMD EPYC).", "The learned potential PET-OMat, screening and relaxations of candidate slabs, 3 runs (at most 112 atoms): from 24 s (1 face) to 2.2 min (8 faces) on 16 vCPUs, summing to 3.4 min.", "r²SCAN relaxation in a fixed cell, 6 runs (cell with vacuum): from 29 s (16 atoms, 64 k-points, 5 steps) to 2.5 min (32 atoms, 40 k-points, 4 steps) on 16 vCPUs (Intel Xeon), summing to 8.6 min.", "r²SCAN single point, 8 runs: from 30 s (16 atoms, 144 k-points, cell with vacuum) to 4.2 min (40 atoms, 72 k-points, cell with vacuum) on 16 vCPUs, summing to 13 min.", "r²SCAN single point, 4 runs: from 76 s (4 atoms, 2,448 k-points) to 2.4 min (4 atoms, 2,592 k-points) on 4 vCPUs (Intel Xeon), summing to 7.2 min.", "Together these used 7.1 vCPU-hours.", "These runs were for 6 cuts of its faces together."]}}